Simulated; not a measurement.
{"formula": "CdTe", "space_group": "F-43m", "property": "an insulator's quasiparticle gap, as photoemission measures it", "method": {"name": "G₀W₀, starting from the crystal as relaxed in r²SCAN+rVV10", "program": "dft", "settings": {"start": "HSE06"}, "as_run": ["G₀W₀ from HSE06, by the DFT code, on the structure that r²SCAN+rVV10 relaxed in the DFT code, with the screening's full dependence on frequency and without spin–orbit coupling or phonons."], "by_quantity": ["band gap, least direct gap: G₀W₀ from HSE06"], "in_general": "One step of many-body perturbation theory corrects a starting functional's band edges for screened exchange and correlation. Excitons, phonons and spin–orbit coupling, which usually lower absorption edges, are left out. Started from r²SCAN it averaged 0.1 eV above 24 simple solids' measured gaps, and started from HSE06 0.3, scattering by 0.2. From r²SCAN, shallow filled d levels left gaps too narrow, by 1.4 eV in CuCl and 0.5 in ZnO, probably partly because our basis is incomplete. The DFT code calculates the quasiparticle levels. Our own scripts extrapolate them in plane waves and k-points, interpolate the corrections onto the crystal's denser bands, and for heavy atoms may estimate spin–orbit coupling from its effect in r²SCAN."}, "notes": ["G₀W₀ from HSE06, by the DFT code, on the structure that r²SCAN+rVV10 relaxed in the DFT code, with the screening's full dependence on frequency and without spin–orbit coupling or phonons."], "structure": {"cell": {"a": 6.52}, "sites": [["Cd", "4a", 0, 0, 0], ["Te", "4c", 0.25, 0.25, 0.25]], "relaxed_in": "r²SCAN+rVV10", "starting_structure": "a measured one from the Crystallography Open Database"}, "values": {"band_gap_by_G₀W₀_from_HSE06_in_eV": 1.97, "least_direct_gap_by_G₀W₀_from_HSE06_in_eV": 1.97, "excess_of_the_least_direct_gap_over_the_band_gap_by_G₀W₀_from_HSE06_in_eV": 0}, "notes_on_the_results": {"notes": ["Band gap by G₀W₀: 1.97 eV, direct, at Γ.", "In HSE06, G₀W₀'s two edge states lie 1.58 eV apart. With bare exact exchange in place of HSE06's exchange and correlation they would lie 6.7 eV apart, so screening takes back 4.7 eV. The quasiparticles' weights Z are 0.78 at the top and 0.81 at the bottom.", "Convergence: 125 k-points, with the screening and the empty bands cut off at 100 eV, give an unconverged 1.85 eV. Extrapolating the mesh, from 64 and 125 points, changes that by +0.04 eV. Extrapolating the basis, by runs with harder PAW files and cutoffs of up to 600 eV on a coarser mesh, from r²SCAN, changes it by +0.07 eV. The numerical error is about ±0.06 eV, mostly from the basis.", "Spin–orbit coupling narrows r²SCAN's gap by 0.26 eV."], "on_the_method": {"caveats": ["The numerical error is about ±0.06 eV, mostly from the basis."], "uncertainty_of_the_calculation": {"band gap": "0.06 eV"}}}, "run_times": {"this_calculation": ["G₀W₀@HSE06 quasiparticle energies with their ground state, 2 runs (2 atoms, 175 bands, 100 eV screening cutoff): 32 s (4×4×4 k-mesh) and 69 s (5×5×5 k-mesh) on 4 vCPUs (AMD EPYC).", "G₀W₀@r²SCAN quasiparticle energies with their ground state, 3 runs (2 atoms, 2×2×2 k-mesh): from 3 s (175 bands, 100 eV screening cutoff) to 2.6 min (1,277 bands, 400 eV screening cutoff) on 4 vCPUs (Intel Xeon), summing to 3.1 min.", "G₀W₀@r²SCAN quasiparticle energies with their ground state (2 atoms, 2×2×2 k-mesh, 2,331 bands, 600 eV screening cutoff): 3.6 min on 16 vCPUs (Intel Xeon).", "r²SCAN+rVV10 single point with band energies (2 atoms, 5×5×5 k-mesh, bands at 13 k-points): 2 s on 4 vCPUs (Intel Xeon).", "r²SCAN single point, 2 runs (2 atoms): 2 s (5×5×5 k-mesh) and 6 s (8×8×8 k-mesh) on 4 vCPUs (Intel Xeon).", "r²SCAN single point with band energies, 3 runs (2 atoms, 5×5×5 k-mesh): from 2 s (bands at 2 k-points) to 3 s (bands at 47 k-points) on 4 vCPUs (Intel Xeon), summing to 7 s.", "r²SCAN+SOC single point with band energies (2 atoms, 5×5×5 k-mesh, with a search for the band edges over many further k-points): 10 s on 4 vCPUs (Intel Xeon).", "Together these used 79 vCPU-minutes."]}}